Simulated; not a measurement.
{"formula": "KGe3As3", "space_group": "Pnma", "property": "band gap under pressure", "method": {"name": "r²SCAN+rVV10, from cells of slightly less and more volume with the shape and atoms relaxed, at 0 K", "program": "dft", "known_error": "In our tests of r²SCAN on nine mostly stiff crystals without moments, the gap's dE/d ln V was on average 1.0 eV from the measured one and its dE/dP 7 meV per GPa, though a soft crystal's error per GPa can be many times that."}, "caution": "The crystal's structure or ground state is in some doubt; see the notes after the results.", "structure": {"cell": {"a": 9.875, "b": 3.817, "c": 18.816}, "sites": [["K", "4c", 0.2367, 0.25, 0.0467], ["Ge", "4c", 0.0075, 0.25, 0.6305], ["Ge", "4c", 0.3267, 0.25, 0.3451], ["Ge", "4c", 0.3984, 0.25, 0.7457], ["As", "4c", 0.0231, 0.25, 0.8688], ["As", "4c", 0.1286, 0.25, 0.4203], ["As", "4c", 0.256, 0.25, 0.2221]], "relaxed_in": "r²SCAN+rVV10", "starting_structure": "a calculated one from the Materials Project"}, "values": {"gap_slope_with_pressure_meV_per_GPa": -325, "gap_slope_with_log_volume_eV": 5.01, "least_direct_gap_slope_with_log_volume_eV": 4.13, "hydrostatic_bulk_modulus_GPa": 15.4}, "ground_state": {"method": "r²SCAN+rVV10", "program": "dft", "energy_above_hull_meV_per_atom": 13, "band_gap_eV": 0.9, "magnetic_order": "none"}, "notes_on_the_results": {"notes": ["With 2% less and more volume (steps of 0.02 in ln V), and the shape and atoms relaxed, the pressure changes by +0.38 and −0.24 GPa, which is a bulk modulus of 15.4 GPa. Each 1% of volume changes a by 0.32%, b by 0.03% and c by 0.65%.", "The r²SCAN+rVV10 gap changes by −96 meV when squeezed and by +105 meV when stretched, so dE/d ln V is 5.01 eV and dE/dP is −324.7 meV per GPa.", "The least direct gap changes by −79 meV when squeezed and by +86 meV when stretched, so its dE/d ln V is 4.13 eV and its dE/dP is −267.4 meV per GPa.", "The remaining notes are on the crystal's structure and ground state.", "The crystal lies 13 meV per atom above another structure of this formula, one built by analogy with a form of KSi₃As₃, in space group Pbam.", "At its size, the gap in r²SCAN+rVV10 is typically 20 to 40% too narrow, by our tests, and can be under half the real one."]}, "run_times": {"this_property": ["r²SCAN+rVV10 relaxation in a fixed cell, 8 runs (28 atoms, 72 k-points): from 29 s (1 step) to 3.4 min (7 steps) on 16 vCPUs, summing to 13 min.", "r²SCAN+rVV10 single point with band energies, 3 runs (28 atoms, bands at 54 k-points): from 47 s (32 k-points) to 50 s (12 k-points) on 16 vCPUs (Intel Xeon), summing to 2.4 min.", "Together these used 4.1 vCPU-hours."]}}